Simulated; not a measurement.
{"formula": "Mn3Fe5", "space_group": "Cmmm", "property": "orbital make-up of the electronic states", "method": {"name": "r²SCAN, with Löwdin's projections of the states", "program": "our DFT code", "known_error": "In our tests on 61 crystals, our DFT code and VASP agreed within 0.05 eV on a centre and 1 point on a share nine times in ten, but another choice of orbitals often changes a share by 10 to 60% of itself, and typically moves a centre by 0.1 eV, or by 0.3 for an early metal's d and 0.7 for a metal's p."}, "notes": ["Our DFT code projects the states on free atoms' orbitals, made orthogonal by Löwdin's method, and our own script averages over energy, so counts and shares are approximate.", "A shell's centre is the mean energy of the middle 80% of its filled states, over all its element's atoms, and its marks are the means around their 10% and 90% points. Its count includes its share of the bonds, so a formally empty shell has one too.", "Energies are from the Fermi level, and states are counted down to −12 eV. A shell may have gaps between its marks, so its centre is a mean and needn't be a level. Weight in a distant band can pull a mark far out, and the centre too.", "Densities of states are of both spins, and are converged to about 5%, except beside narrow peaks and in dips. Those at the Fermi level are averaged over about 0.1 eV, so beside a steep edge they take in its tail.", "The rest of the states lies in shells that aren't named, such as most elements' outer s, or in no orbital, as between the atoms. Most metals' empty p shells aren't projected on, so their neighbours' counts and shares take in part of that weight.", "The remaining notes are on the crystal's structure and ground state.", "r²SCAN puts the magnetic metals Cr, Fe and Co too low in energy beside many of their compounds, so one that has been made can seem unstable, most of all where that element is among its competing phases.", "r²SCAN can give a metal moments that are too large, or that the real one lacks, and can choose the wrong order.", "r²SCAN's large moments on Mn made several metals' volumes over 5% too large in our tests."], "caution": "The crystal's structure or ground state is in some doubt; see the notes after the results.", "structure": {"cell": {"a": 7.966, "b": 8.199, "c": 3.022}, "sites": [["Mn", "2a", 0, 0, 0], ["Mn", "4h", 0.2468, 0, 0.5], ["Fe", "2b", 0.5, 0, 0], ["Fe", "4e", 0.25, 0.25, 0], ["Fe", "4j", 0, 0.2588, 0.5]], "relaxed_in": "r²SCAN", "starting_structure": "a calculated one from the Alexandria database"}, "values": {"filled_shells": {"Mn 3d": {"electrons_per_atom": 5.7, "centre_eV": -2.74, "lower_mark_eV": -4.5, "upper_mark_eV": -0.9}, "Fe 3d": {"electrons_per_atom": 6.8, "centre_eV": -2.45, "lower_mark_eV": -4.5, "upper_mark_eV": -0.7}}, "states_at_the_fermi_level_per_eV_per_atom": 0.63, "mean_states_per_eV_per_atom_in_ranges_from_the_fermi_level": {"−1.5 to 0 eV": 1.32, "−0.3 to 0 eV": 0.67, "0 to 0.3 eV": 0.69, "0 to 1.5 eV": 0.79}, "shares_at_the_fermi_level_percent": {"Fe 3d": 58, "Mn 3d": 27, "the rest": 15}, "states_at_the_fermi_level_per_eV_per_atom_of_its_element": {"Mn 3d": 0.45, "Fe 3d": 0.59}}, "ground_state": {"method": "r²SCAN", "program": "our DFT code", "energy_above_hull_meV_per_atom": 83, "magnetic_order": "ferrimagnetic"}, "notes_on_the_results": {"notes": ["Within 1.5 eV of the Fermi level the density of states, per eV and atom and averaged over about 0.1 eV, is highest (1.98) at −1.40 eV. Within 1.5 eV of the Fermi level it is lowest (0.63) at the Fermi level.", "The remaining notes are on the crystal's structure and ground state.", "The crystal's relaxation moved far from the starting structure."]}, "run_times": {"this_property": ["Our DFT code, r²SCAN single point with density of states (8 atoms, 432 k-points, 3,168-point k-mesh for the density of states, spin-polarised): 44 s on 16 vCPUs (AMD EPYC)."]}}